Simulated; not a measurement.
{"formula": "Li4InRh3O8", "space_group": "R-3m", "property": "electric field gradients and quadrupole couplings", "method": {"name": "r²SCAN", "program": "dft", "known_error": "In our tests on 74 crystals, 83 quadrupole couplings of various elements lay typically 10% from the measured ones, and within 25% four times in five, though small ones can be far off."}, "notes": ["The gradients are for atoms at rest. Vzz is the tensor's principal value of largest size. A coupling is the size of eQVzz/h, for the isotope's tabulated quadrupole moment Q (Stone, IAEA, INDC(NDS)-0833, 2021). A site's number counts its element's sites in the structure's order.", "Spin–orbit coupling is left out, which can move the gradients at and beside In. In our tests it moved some heavy elements' by next to nothing, and Bi's in Bi₂Se₃ by over half.", "The remaining notes are on the crystal's structure and ground state.", "The gap of an oxide of Zn, Cd, In or tetravalent Sn in r²SCAN is often half the real one."], "caution": "Some of these results are doubtful; see the notes after them.", "values": {"sites": {"Li1": {"Vzz_1e21_V_per_m2": 0.052, "asymmetry": 0.0, "isotope": "7Li", "quadrupole_coupling_size_MHz": 0.05, "highest_NQR_line_MHz": 0.025}, "Li2": {"Vzz_1e21_V_per_m2": 0.097, "asymmetry": 0.87, "isotope": "7Li", "quadrupole_coupling_size_MHz": 0.094, "highest_NQR_line_MHz": 0.052}, "In": {"Vzz_1e21_V_per_m2": 4.17, "asymmetry": 0.0, "Vzz_axis": "along c", "isotope": "115In", "quadrupole_coupling_size_MHz": 77.9, "highest_NQR_line_MHz": 13.0}, "Rh": {"Vzz_1e21_V_per_m2": 2.49, "asymmetry": 0.51}, "O1": {"Vzz_1e21_V_per_m2": -3.55, "asymmetry": 0.0, "isotope": "17O", "quadrupole_coupling_size_MHz": 2.2, "highest_NQR_line_MHz": 0.659}, "O2": {"Vzz_1e21_V_per_m2": -5.39, "asymmetry": 0.51, "isotope": "17O", "quadrupole_coupling_size_MHz": 3.34, "highest_NQR_line_MHz": 0.957}}}, "structure": {"cell": {"a": 6.12, "c": 14.411}, "sites": [["Li", "3a", 0, 0, 0], ["Li", "9e", 0.5, 0, 0], ["In", "3b", 0, 0, 0.5], ["Rh", "9d", 0.5, 0, 0.5], ["O", "6c", 0, 0, 0.2411], ["O", "18h", 0.1606, 0.8394, 0.0875]], "relaxed_in": "r²SCAN", "starting_structure": "a calculated one from the Alexandria database"}, "ground_state": {"method": "r²SCAN", "program": "dft", "energy_above_hull_meV_per_atom": 15, "magnetic_order": "none"}, "notes_on_the_results": {"notes": ["By Löwdin's projections, In's p orbital along the axis of Vzz holds 0.42 electrons, and the two across it 0.44 each on average. These counts move charge from anions to cations, so they compare only between sites with like neighbours, and to about 0.03 electron. In our tests an imbalance of under 0.2 electron followed the gradient poorly.", "Where the asymmetry is near 1, Vzz's sign and axis say little."]}, "run_times": {"this_property": ["r²SCAN single point with electric field gradients (16 atoms, 7×7×7 k-mesh): 18 s on 4 vCPUs (Intel Xeon).", "r²SCAN single point (16 atoms, 7×7×7 k-mesh): 24 s on 4 vCPUs (Intel Xeon).", "Together these used 2.8 vCPU-minutes."]}}